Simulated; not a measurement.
{"formula": "Hf3Ti4As4", "space_group": "Immm", "property": "Bader charges", "method": {"name": "r²SCAN, with Bader's analysis of the density", "program": "our DFT code", "known_error": "In our tests on over 100 crystals, our DFT code's and VASP's mean charges of an element differed by 0.01 e in the median, and by about 0.3 e at most, in perchlorates, where our DFT code's match a calculation with all the electrons."}, "notes": ["Sites are numbered by element in the order of the structure's list, and are given only where an element's atoms differ by 0.05 e or more.", "A Bader charge is not an oxidation state: in a salt it's usually smaller, and in an alloy it also counts how the atoms share the space.", "Our own script averages the atoms' charges, and gives any maximum of the density on a bond between two like atoms of a non-metal or metalloid to those atoms.", "Electrons between the atoms, as in an electride, count as an atom's unless the density has a maximum there.", "The values leave out spin–orbit coupling."], "structure": {"cell": {"a": 3.534, "b": 7.665, "c": 14.205}, "sites": [["Hf", "2a", 0, 0, 0], ["Hf", "4j", 0.5, 0, 0.3911], ["Ti", "8l", 0, 0.3106, 0.3291], ["As", "4h", 0, 0.2046, 0.5], ["As", "4i", 0, 0, 0.2464]], "relaxed_in": "r²SCAN", "starting_structure": "a calculated one from the Alexandria database"}, "values": {"mean_charges_e": {"Hf": 1.2, "Ti": 0.98, "As": -1.88}, "charges_of_unlike_sites_e": {"As1": -1.76, "As2": -2.0}, "mean_basin_volumes_Å3": {"Hf": 16.6, "Ti": 12.4, "As": 23.2}}, "ground_state": {"method": "r²SCAN", "program": "our DFT code", "energy_above_hull_meV_per_atom": 97, "magnetic_order": "none"}, "run_times": {"this_property": ["Our DFT code, r²SCAN single point with Bader charges (11 atoms, 540 k-points): 29 s on 16 vCPUs (Intel Xeon)."]}}